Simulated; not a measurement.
{"material": "amorphous Hf₀.₉Si₀.₁O₂ on InAs", "family": "amorphous insulators on silicon, germanium and other cubic channels", "design": {"channel": "InAs", "host": "Hf", "guest": "Si", "share": 0.1, "nitrogen": 0}, "what": "one periodic stack of amorphous Hf₀.₉Si₀.₁O₂ and InAs(001), with two interfaces", "formula": "Hf45In48As40O112Si5", "method": "A stack is periodic, with two abrupt interfaces on InAs(001), and has no native oxide, interlayer, hydrogen or fixed charge. Both of the channel's faces end in In. The insulator has just enough extra anions to take the electrons of the faces' cut bonds. The insulator was melted and quenched between the faces by the learned potential PET-MAD, with every mass set to 25 u, under restraints that keep the channel whole, its back bonds free of anions, the anions apart and the film unpolarised. Then r²SCAN relaxed it for up to about eight steps at one k-point, with the channel's inner planes held, and lined up the two sides by the potentials at their atoms. The insulator's edges are medians over 6 cells of the glass alone, which PET-MAD quenched and r²SCAN relaxed. They are from PBE0 with 1/ε∞ of exact exchange, in one snapshot of PET-MAD's zero-point and 300 K vibrations. The channel's edges are HSE06's at r²SCAN's lattice, with the valence edge raised as spin–orbit coupling raises r²SCAN's. The code is our DFT code, but for the channel's lattice and spin–orbit shift and the glass's ε∞, which are VASP's.", "check_against_measurements": {"summary": "This method failed its check, against internal photoemission from one group on 12 channels and photoemission from seven groups on silicon. Between channels, a change in the insulator's conduction edge over the channel's valence edge was 0.68 eV off (root mean square), where 0.5 was allowed and predicting no change gives 0.70. A change of insulator was 0.69 eV off for electrons, against 0.64, and 0.87 for holes, against 0.92. Without silica, both were about twice as far off as predicting no change. Against internal photoemission, the conduction edges of insulators other than silica lay 0.5 eV too low on silicon, on average, and 0.5 eV too high on germanium. Barriers for holes were 0.7 eV too high on average, and Al₂O₃'s and HfO₂'s on silicon 0.9 to 2.3 eV too high. Nine of the alloy channels weren't compared, SiGe among them. The channel's gap, which the barrier for electrons subtracts, is unchecked, as are the density, the permittivity and the bonds.", "properties": {}}, "caveats": ["The potential feels no long-range field, and it sets where the ions near the interface end up, and so the interface's dipole. Melting eight pairs again in r²SCAN moved their mean barriers by up to 0.7 eV, and the standard errors leave that out.", "A stack has a gap if r²SCAN gives it over 0.3 eV at its one k-point. The others are averaged in, and the mean is unsound if they are the majority.", "By our own rule, a cell is partly crystallised if its cations' strongest Bragg peak is over half a perfect crystal's. Glassy ones have 0.15 to 0.4 of it, and some lie between.", "The hybrid's gaps of these glasses can miss those of real films by about 2 eV either way. Silica's is 9.9 eV against a measured 8.9 (Afanas'ev and Stesmans, 2000)."], "this_stack": {"electron_barrier_ev": 3.503, "hole_barrier_ev": 2.74, "r2scan_gap_at_one_k_point_ev": 1.082}, "mean_of_all_stacks": {"electron_barrier_ev": 3.641, "hole_barrier_ev": 2.602, "percent_with_a_gap": 100.0}, "partly_crystallised": false, "strongest_bragg_peak_of_the_cations": 0.174, "mean_atom_of_the_channel_faces": {"bonds_to_insulator_anions": 2.5, "bonds_to_insulator_cations": 0.125, "bonds_along_the_face": 0.0, "share_with_under_four_bonds": 0.062}, "largest_force_left_ev_angstrom": 0.073, "quench_ps": 13.8, "structure_from_learned_potential": {"lattice_angstrom": [[12.219, 0.0, 0.0], [0.0, 12.219, 0.0], [0.0, 0.0, 32.671]], "sites_fractional": [["In", 0.9715, 0.9736, 0.458], ["In", 0.2521, 0.2636, 0.4706], ["In", 0.9726, 0.4838, 0.4676], ["In", 0.2321, 0.7548, 0.4674], ["In", 0.5184, 0.0412, 0.4806], ["In", 0.7307, 0.2446, 0.4636], ["In", 0.5145, 0.4974, 0.4706], ["In", 0.7259, 0.7526, 0.4763], ["As", 0.1218, 0.3778, 0.4207], ["As", 0.3752, 0.1263, 0.425], ["As", 0.123, 0.8749, 0.4165], ["As", 0.3743, 0.6273, 0.429], ["As", 0.6237, 0.381, 0.4161], ["As", 0.8618, 0.1198, 0.4177], ["As", 0.6119, 0.8849, 0.4281], ["As", 0.8645, 0.6317, 0.4247], ["In", 0.9998, 0.2493, 0.3751], ["In", 0.2578, 0.0068, 0.3741], ["In", 0.9929, 0.7406, 0.3737], ["In", 0.2486, 0.499, 0.3755], ["In", 0.4959, 0.2464, 0.3745], ["In", 0.7397, 0.9909, 0.3739], ["In", 0.498, 0.7551, 0.3773], ["In", 0.7559, 0.5048, 0.3734], ["As", 0.125, 0.125, 0.3272], ["As", 0.375, 0.375, 0.3272], ["As", 0.125, 0.625, 0.3272], ["As", 0.375, 0.875, 0.3272], ["As", 0.625, 0.125, 0.3272], ["As", 0.875, 0.375, 0.3272], ["As", 0.625, 0.625, 0.3272], ["As", 0.875, 0.875, 0.3272], ["In", 0.0, 0.0, 0.2805], ["In", 0.25, 0.25, 0.2805], ["In", 0.0, 0.5, 0.2805], ["In", 0.25, 0.75, 0.2805], ["In", 0.5, 0.0, 0.2805], ["In", 0.75, 0.25, 0.2805], ["In", 0.5, 0.5, 0.2805], ["In", 0.75, 0.75, 0.2805], ["As", 0.125, 0.375, 0.2337], ["As", 0.375, 0.125, 0.2337], ["As", 0.125, 0.875, 0.2337], ["As", 0.375, 0.625, 0.2337], ["As", 0.625, 0.375, 0.2337], ["As", 0.875, 0.125, 0.2337], ["As", 0.625, 0.875, 0.2337], ["As", 0.875, 0.625, 0.2337], ["In", 0.0, 0.25, 0.187], ["In", 0.25, 0.0, 0.187], ["In", 0.0, 0.75, 0.187], ["In", 0.25, 0.5, 0.187], ["In", 0.5, 0.25, 0.187], ["In", 0.75, 0.0, 0.187], ["In", 0.5, 0.75, 0.187], ["In", 0.75, 0.5, 0.187], ["As", 0.125, 0.125, 0.1402], ["As", 0.375, 0.375, 0.1402], ["As", 0.125, 0.625, 0.1402], ["As", 0.375, 0.875, 0.1402], ["As", 0.625, 0.125, 0.1402], ["As", 0.875, 0.375, 0.1402], ["As", 0.625, 0.625, 0.1402], ["As", 0.875, 0.875, 0.1402], ["In", 0.994, 0.0059, 0.0921], ["In", 0.2562, 0.2425, 0.0947], ["In", 0.0009, 0.4997, 0.0943], ["In", 0.2585, 0.7444, 0.0934], ["In", 0.5002, 0.9996, 0.0929], ["In", 0.7492, 0.2524, 0.0928], ["In", 0.5058, 0.4961, 0.093], ["In", 0.762, 0.7436, 0.095], ["As", 0.1323, 0.3724, 0.0518], ["As", 0.3817, 0.1303, 0.0453], ["As", 0.13, 0.8734, 0.0473], ["As", 0.3904, 0.624, 0.0446], ["As", 0.6347, 0.385, 0.0428], ["As", 0.8624, 0.1243, 0.0432], ["As", 0.6443, 0.8787, 0.0518], ["As", 0.8829, 0.626, 0.0449], ["In", 0.9835, 0.2768, 0.0086], ["In", 0.2827, 0.9682, 0.0053], ["In", 0.0422, 0.7191, 0.0037], ["In", 0.2628, 0.4852, 0.0045], ["In", 0.5114, 0.2546, 0.9965], ["In", 0.7039, 0.0186, 0.9937], ["In", 0.5388, 0.7453, 0.004], ["In", 0.7516, 0.5229, 0.9925], ["Hf", 0.3814, 0.675, 0.7889], ["Hf", 0.8682, 0.26, 0.845], ["Hf", 0.3767, 0.1846, 0.8661], ["Hf", 0.9399, 0.3411, 0.5369], ["Hf", 0.7359, 0.9019, 0.7478], ["O", 0.7778, 0.3284, 0.5627], ["O", 0.9103, 0.342, 0.7331], ["O", 0.2403, 0.7534, 0.7728], ["O", 0.3276, 0.1767, 0.7187], ["Hf", 0.4821, 0.8571, 0.7317], ["O", 0.9727, 0.8603, 0.5817], ["O", 0.6362, 0.8721, 0.8634], ["O", 0.7017, 0.5475, 0.5981], ["O", 0.2858, 0.542, 0.7765], ["Hf", 0.6843, 0.7688, 0.9131], ["O", 0.4244, 0.0868, 0.8149], ["O", 0.8795, 0.3124, 0.4827], ["O", 0.0973, 0.4609, 0.785], ["Hf", 0.6497, 0.1374, 0.7842], ["Hf", 0.4212, 0.6448, 0.9068], ["O", 0.1596, 0.9052, 0.8742], ["O", 0.8685, 0.5037, 0.5254], ["Hf", 0.2064, 0.8864, 0.7301], ["O", 0.3159, 0.2983, 0.7773], ["O", 0.8463, 0.0978, 0.869], ["Hf", 0.0675, 0.1133, 0.6712], ["O", 0.104, 0.7647, 0.7149], ["Hf", 0.3521, 0.7783, 0.6307], ["O", 0.4992, 0.8089, 0.6095], ["Hf", 0.4691, 0.294, 0.5325], ["O", 0.1028, 0.3467, 0.8521], ["O", 0.9889, 0.0961, 0.7214], ["Hf", 0.9282, 0.0959, 0.9244], ["O", 0.9938, 0.01, 0.5209], ["O", 0.7865, 0.8282, 0.7962], ["O", 0.7708, 0.4705, 0.9234], ["O", 0.4906, 0.4729, 0.7327], ["O", 0.6535, 0.6072, 0.5], ["O", 0.9039, 0.4092, 0.9772], ["O", 0.7246, 0.1432, 0.7259], ["Hf", 0.8996, 0.4901, 0.7649], ["Hf", 0.0735, 0.6619, 0.6613], ["Hf", 0.6012, 0.9023, 0.5792], ["Hf", 0.628, 0.3987, 0.8994], ["O", 0.0567, 0.1247, 0.8831], ["O", 0.2993, 0.9377, 0.9384], ["Hf", 0.3795, 0.0603, 0.6812], ["O", 0.87, 0.8565, 0.4876], ["Hf", 0.7159, 0.497, 0.5419], ["O", 0.6898, 0.8507, 0.5301], ["O", 0.0452, 0.678, 0.8699], ["Si", 0.561, 0.5831, 0.8388], ["O", 0.9866, 0.6204, 0.792], ["O", 0.4498, 0.8298, 0.7941], ["O", 0.038, 0.5198, 0.6367], ["Hf", 0.435, 0.3105, 0.7315], ["O", 0.1696, 0.0393, 0.5623], ["Si", 0.271, 0.8661, 0.8965], ["O", 0.6086, 0.4634, 0.8427], ["Hf", 0.1368, 0.8648, 0.5736], ["O", 0.1364, 0.5872, 0.9831], ["O", 0.4369, 0.6814, 0.7296], ["Hf", 0.7126, 0.1849, 0.5819], ["O", 0.9875, 0.5092, 0.9083], ["O", 0.357, 0.9768, 0.7441], ["O", 0.2026, 0.017, 0.6859], ["O", 0.0385, 0.1962, 0.9566], ["Hf", 0.1439, 0.6031, 0.9199], ["O", 0.5076, 0.2667, 0.8883], ["O", 0.765, 0.8779, 0.6003], ["O", 0.9662, 0.9477, 0.9339], ["O", 0.3393, 0.3508, 0.859], ["O", 0.1635, 0.0014, 0.7752], ["O", 0.6813, 0.6703, 0.9665], ["O", 0.6002, 0.184, 0.5006], ["Hf", 0.793, 0.9434, 0.8399], ["Hf", 0.6322, 0.1536, 0.9078], ["O", 0.779, 0.0656, 0.5497], ["Si", 0.8982, 0.4238, 0.9275], ["O", 0.5244, 0.9766, 0.6907], ["O", 0.1359, 0.154, 0.4928], ["O", 0.8969, 0.4249, 0.8248], ["Hf", 0.3461, 0.3919, 0.9214], ["O", 0.3812, 0.623, 0.6434], ["Hf", 0.8471, 0.9201, 0.544], ["O", 0.3613, 0.1231, 0.6239], ["O", 0.2268, 0.142, 0.8322], ["O", 0.393, 0.876, 0.8742], ["O", 0.0655, 0.4199, 0.5154], ["O", 0.6249, 0.2903, 0.9485], ["O", 0.3447, 0.848, 0.6867], ["Hf", 0.6575, 0.0852, 0.6712], ["O", 0.4229, 0.6042, 0.8458], ["O", 0.9851, 0.0106, 0.6396], ["O", 0.9755, 0.1709, 0.8041], ["O", 0.1921, 0.5342, 0.859], ["O", 0.5608, 0.6343, 0.7939], ["O", 0.5107, 0.1894, 0.6799], ["O", 0.1803, 0.4069, 0.9329], ["O", 0.3743, 0.3822, 0.6761], ["Hf", 0.9632, 0.4135, 0.6722], ["O", 0.3784, 0.3579, 0.9797], ["O", 0.3869, 0.3679, 0.4862], ["O", 0.5931, 0.9694, 0.7703], ["O", 0.7535, 0.5452, 0.7552], ["Hf", 0.365, 0.5429, 0.6932], ["O", 0.6438, 0.0694, 0.842], ["O", 0.9657, 0.9309, 0.8405], ["O", 0.811, 0.4359, 0.6558], ["O", 0.4406, 0.9038, 0.9977], ["O", 0.9367, 0.7449, 0.6583], ["Hf", 0.469, 0.3029, 0.6292], ["O", 0.0385, 0.2707, 0.6615], ["Si", 0.6924, 0.4865, 0.6421], ["O", 0.5544, 0.0889, 0.965], ["O", 0.3107, 0.556, 0.9375], ["O", 0.7752, 0.9451, 0.6877], ["Hf", 0.0288, 0.5257, 0.8431], ["O", 0.4906, 0.4887, 0.9162], ["O", 0.1794, 0.7914, 0.5243], ["Hf", 0.8787, 0.1841, 0.7501], ["Hf", 0.479, 0.9404, 0.9399], ["Hf", 0.121, 0.2686, 0.9061], ["Hf", 0.0019, 0.8277, 0.8913], ["O", 0.7206, 0.2743, 0.876], ["Hf", 0.6151, 0.6011, 0.7335], ["Hf", 0.2336, 0.4083, 0.8157], ["O", 0.538, 0.2405, 0.768], ["O", 0.7708, 0.2463, 0.7958], ["O", 0.5993, 0.6549, 0.8787], ["O", 0.6465, 0.9025, 0.946], ["Hf", 0.1322, 0.6142, 0.7548], ["O", 0.0136, 0.2032, 0.5589], ["O", 0.4931, 0.7634, 0.9385], ["O", 0.1713, 0.7515, 0.6214], ["O", 0.9978, 0.5433, 0.7156], ["O", 0.8296, 0.8118, 0.8891], ["O", 0.7687, 0.1057, 0.9439], ["Hf", 0.3448, 0.0533, 0.5692], ["O", 0.5536, 0.2219, 0.5831], ["O", 0.2973, 0.9017, 0.5928], ["O", 0.802, 0.0313, 0.7834], ["O", 0.0574, 0.7431, 0.9416], ["O", 0.5854, 0.4109, 0.5215], ["O", 0.6137, 0.0334, 0.6145], ["O", 0.2676, 0.7323, 0.9051], ["O", 0.3578, 0.1665, 0.5266], ["O", 0.4808, 0.9801, 0.5425], ["O", 0.2794, 0.2164, 0.9146], ["Si", 0.0783, 0.1106, 0.5334], ["Hf", 0.2974, 0.1126, 0.7763], ["Hf", 0.8809, 0.8863, 0.6417], ["O", 0.6486, 0.5728, 0.6763], ["O", 0.5987, 0.3914, 0.6392], ["Hf", 0.5106, 0.9471, 0.8351], ["O", 0.3957, 0.3587, 0.5809], ["O", 0.4833, 0.0573, 0.8922], ["O", 0.9251, 0.308, 0.9039], ["Hf", 0.0749, 0.0527, 0.8286], ["O", 0.6311, 0.7769, 0.7296], ["O", 0.7582, 0.1766, 0.6392], ["O", 0.2068, 0.5803, 0.6995]]}, "structure_after_r2scan": {"lattice_angstrom": [[12.219, 0.0, 0.0], [0.0, 12.219, 0.0], [0.0, 0.0, 32.671]], "sites_fractional": [["In", 0.9641, 0.9624, 0.4558], ["In", 0.2444, 0.2575, 0.4716], ["In", 0.968, 0.4769, 0.4674], ["In", 0.2233, 0.7439, 0.4659], ["In", 0.5156, 0.0356, 0.4796], ["In", 0.727, 0.2364, 0.4652], ["In", 0.5081, 0.4905, 0.47], ["In", 0.7175, 0.7443, 0.4749], ["As", 0.1184, 0.3734, 0.4207], ["As", 0.3724, 0.1247, 0.4253], ["As", 0.1211, 0.8706, 0.4153], ["As", 0.3702, 0.6218, 0.4281], ["As", 0.6225, 0.3752, 0.417], ["As", 0.8572, 0.1147, 0.4178], ["As", 0.6078, 0.8808, 0.427], ["As", 0.8625, 0.6273, 0.4247], ["In", 0.9958, 0.2451, 0.3757], ["In", 0.2563, 0.0051, 0.3744], ["In", 0.9895, 0.7371, 0.3736], ["In", 0.2448, 0.4949, 0.3755], ["In", 0.494, 0.2442, 0.375], ["In", 0.7362, 0.9871, 0.3736], ["In", 0.4942, 0.7513, 0.3771], ["In", 0.7529, 0.5009, 0.3741], ["As", 0.125, 0.125, 0.3272], ["As", 0.375, 0.375, 0.3272], ["As", 0.125, 0.625, 0.3272], ["As", 0.375, 0.875, 0.3272], ["As", 0.625, 0.125, 0.3272], ["As", 0.875, 0.375, 0.3272], ["As", 0.625, 0.625, 0.3272], ["As", 0.875, 0.875, 0.3272], ["In", 0.0, 0.0, 0.2805], ["In", 0.25, 0.25, 0.2805], ["In", 0.0, 0.5, 0.2805], ["In", 0.25, 0.75, 0.2805], ["In", 0.5, 0.0, 0.2805], ["In", 0.75, 0.25, 0.2805], ["In", 0.5, 0.5, 0.2805], ["In", 0.75, 0.75, 0.2805], ["As", 0.125, 0.375, 0.2337], ["As", 0.375, 0.125, 0.2337], ["As", 0.125, 0.875, 0.2337], ["As", 0.375, 0.625, 0.2337], ["As", 0.625, 0.375, 0.2337], ["As", 0.875, 0.125, 0.2337], ["As", 0.625, 0.875, 0.2337], ["As", 0.875, 0.625, 0.2337], ["In", 0.0, 0.25, 0.187], ["In", 0.25, 0.0, 0.187], ["In", 0.0, 0.75, 0.187], ["In", 0.25, 0.5, 0.187], ["In", 0.5, 0.25, 0.187], ["In", 0.75, 0.0, 0.187], ["In", 0.5, 0.75, 0.187], ["In", 0.75, 0.5, 0.187], ["As", 0.125, 0.125, 0.1402], ["As", 0.375, 0.375, 0.1402], ["As", 0.125, 0.625, 0.1402], ["As", 0.375, 0.875, 0.1402], ["As", 0.625, 0.125, 0.1402], ["As", 0.875, 0.375, 0.1402], ["As", 0.625, 0.625, 0.1402], ["As", 0.875, 0.875, 0.1402], ["In", 0.9924, 0.0075, 0.092], ["In", 0.2541, 0.2446, 0.0942], ["In", 0.9986, 0.5016, 0.0938], ["In", 0.2568, 0.7463, 0.0927], ["In", 0.4979, 0.0013, 0.0923], ["In", 0.7479, 0.2539, 0.0922], ["In", 0.5034, 0.4981, 0.0922], ["In", 0.7582, 0.7469, 0.0944], ["As", 0.1286, 0.3738, 0.0508], ["As", 0.3785, 0.1316, 0.0439], ["As", 0.1275, 0.8758, 0.0468], ["As", 0.3867, 0.6255, 0.043], ["As", 0.6329, 0.3865, 0.0418], ["As", 0.8595, 0.1238, 0.0422], ["As", 0.6413, 0.8824, 0.0502], ["As", 0.8781, 0.6272, 0.0442], ["In", 0.9779, 0.2798, 0.008], ["In", 0.278, 0.9708, 0.0036], ["In", 0.0352, 0.7239, 0.003], ["In", 0.2552, 0.4886, 0.0028], ["In", 0.507, 0.2578, 0.9953], ["In", 0.6993, 0.0217, 0.9919], ["In", 0.5342, 0.7492, 0.0023], ["In", 0.7461, 0.5263, 0.9914], ["Hf", 0.3759, 0.6808, 0.7877], ["Hf", 0.8625, 0.2631, 0.8435], ["Hf", 0.3707, 0.1874, 0.8651], ["Hf", 0.9341, 0.332, 0.5358], ["Hf", 0.7304, 0.9066, 0.7459], ["O", 0.7676, 0.3208, 0.5585], ["O", 0.906, 0.3448, 0.7324], ["O", 0.2341, 0.7581, 0.7714], ["O", 0.3276, 0.1822, 0.7181], ["Hf", 0.4761, 0.8613, 0.7296], ["O", 0.9614, 0.8545, 0.5808], ["O", 0.6275, 0.8754, 0.862], ["O", 0.7026, 0.5491, 0.596], ["O", 0.2794, 0.5474, 0.7762], ["Hf", 0.6777, 0.7723, 0.9115], ["O", 0.4219, 0.094, 0.812], ["O", 0.8795, 0.3045, 0.4805], ["O", 0.0903, 0.4665, 0.7845], ["Hf", 0.6423, 0.1414, 0.7818], ["Hf", 0.4149, 0.6483, 0.9057], ["O", 0.1517, 0.9104, 0.873], ["O", 0.8614, 0.4954, 0.5228], ["Hf", 0.1988, 0.8899, 0.7286], ["O", 0.3069, 0.304, 0.7776], ["O", 0.8379, 0.1012, 0.8678], ["Hf", 0.0572, 0.112, 0.6691], ["O", 0.0961, 0.768, 0.7142], ["Hf", 0.3416, 0.7788, 0.6291], ["O", 0.4903, 0.8123, 0.6102], ["Hf", 0.4564, 0.2917, 0.5339], ["O", 0.0965, 0.3505, 0.8514], ["O", 0.9777, 0.0951, 0.719], ["Hf", 0.9207, 0.102, 0.9233], ["O", 0.9851, 0.9991, 0.5183], ["O", 0.7787, 0.8329, 0.7947], ["O", 0.7647, 0.4738, 0.9219], ["O", 0.4858, 0.4823, 0.7316], ["O", 0.6471, 0.5976, 0.4978], ["O", 0.8977, 0.4117, 0.9762], ["O", 0.7183, 0.144, 0.7234], ["Hf", 0.8948, 0.4933, 0.7638], ["Hf", 0.064, 0.6602, 0.6614], ["Hf", 0.5933, 0.8978, 0.5777], ["Hf", 0.6215, 0.4032, 0.8975], ["O", 0.0469, 0.1322, 0.881], ["O", 0.2945, 0.9424, 0.9365], ["Hf", 0.375, 0.0634, 0.6797], ["O", 0.861, 0.8473, 0.4853], ["Hf", 0.7102, 0.4882, 0.5409], ["O", 0.6794, 0.8438, 0.5281], ["O", 0.0372, 0.6836, 0.8689], ["Si", 0.5544, 0.587, 0.8373], ["O", 0.9796, 0.625, 0.7908], ["O", 0.4439, 0.8347, 0.792], ["O", 0.0315, 0.5187, 0.6359], ["Hf", 0.4225, 0.3225, 0.7334], ["O", 0.1596, 0.0266, 0.5591], ["Si", 0.2646, 0.8715, 0.8947], ["O", 0.5975, 0.4652, 0.8404], ["Hf", 0.1251, 0.8523, 0.5708], ["O", 0.1303, 0.5932, 0.9819], ["O", 0.4296, 0.6874, 0.728], ["Hf", 0.7011, 0.1757, 0.5782], ["O", 0.9803, 0.5136, 0.9077], ["O", 0.351, 0.9805, 0.7421], ["O", 0.1929, 0.0222, 0.6858], ["O", 0.0322, 0.2006, 0.9554], ["Hf", 0.1367, 0.6096, 0.9193], ["O", 0.5037, 0.2698, 0.8846], ["O", 0.7554, 0.8731, 0.5983], ["O", 0.9579, 0.9537, 0.9323], ["O", 0.3321, 0.3548, 0.8585], ["O", 0.1573, 0.0056, 0.7739], ["O", 0.6758, 0.6737, 0.9647], ["O", 0.5962, 0.1759, 0.5024], ["Hf", 0.7861, 0.9469, 0.8386], ["Hf", 0.6268, 0.1578, 0.9054], ["O", 0.774, 0.0594, 0.5457], ["Si", 0.8917, 0.4271, 0.9267], ["O", 0.5186, 0.9773, 0.6877], ["O", 0.1278, 0.1415, 0.4897], ["O", 0.8903, 0.4285, 0.8232], ["Hf", 0.3396, 0.3961, 0.9208], ["O", 0.3742, 0.6242, 0.6414], ["Hf", 0.8376, 0.9121, 0.5419], ["O", 0.3466, 0.1001, 0.6213], ["O", 0.223, 0.1423, 0.8314], ["O", 0.3818, 0.8832, 0.87], ["O", 0.0602, 0.4099, 0.5152], ["O", 0.6152, 0.2946, 0.9459], ["O", 0.334, 0.8515, 0.6846], ["Hf", 0.6525, 0.0859, 0.6682], ["O", 0.4167, 0.6102, 0.8447], ["O", 0.9766, 0.0063, 0.6384], ["O", 0.9693, 0.1722, 0.8023], ["O", 0.1837, 0.5396, 0.8589], ["O", 0.5547, 0.6385, 0.7923], ["O", 0.5044, 0.1859, 0.6725], ["O", 0.1739, 0.4098, 0.9328], ["O", 0.3693, 0.3872, 0.6764], ["Hf", 0.9572, 0.4137, 0.672], ["O", 0.3738, 0.3607, 0.9782], ["O", 0.3793, 0.3643, 0.4855], ["O", 0.587, 0.974, 0.7674], ["O", 0.7491, 0.549, 0.753], ["Hf", 0.3587, 0.5497, 0.6921], ["O", 0.6378, 0.0726, 0.8396], ["O", 0.9586, 0.9352, 0.8388], ["O", 0.8057, 0.4404, 0.6555], ["O", 0.4345, 0.9043, 0.9957], ["O", 0.9267, 0.7424, 0.6586], ["Hf", 0.4679, 0.3123, 0.6297], ["O", 0.0285, 0.2703, 0.6598], ["Si", 0.69, 0.4955, 0.6411], ["O", 0.5483, 0.0919, 0.963], ["O", 0.3036, 0.5605, 0.9361], ["O", 0.766, 0.9461, 0.6845], ["Hf", 0.0202, 0.5317, 0.8426], ["O", 0.4837, 0.4929, 0.9147], ["O", 0.1573, 0.7747, 0.5216], ["Hf", 0.8726, 0.1858, 0.7489], ["Hf", 0.4753, 0.946, 0.939], ["Hf", 0.1154, 0.2724, 0.9057], ["Hf", 0.994, 0.8332, 0.8904], ["O", 0.7149, 0.2793, 0.8741], ["Hf", 0.6113, 0.6075, 0.7321], ["Hf", 0.2253, 0.4147, 0.8164], ["O", 0.535, 0.2465, 0.7623], ["O", 0.7643, 0.2481, 0.7943], ["O", 0.5964, 0.6561, 0.8769], ["O", 0.6425, 0.9074, 0.9444], ["Hf", 0.1266, 0.6203, 0.7545], ["O", 0.0067, 0.1926, 0.5562], ["O", 0.49, 0.769, 0.9352], ["O", 0.1605, 0.749, 0.621], ["O", 0.9935, 0.5461, 0.7145], ["O", 0.8228, 0.8163, 0.8873], ["O", 0.762, 0.1133, 0.9429], ["Hf", 0.3329, 0.0408, 0.5661], ["O", 0.546, 0.2273, 0.5833], ["O", 0.2896, 0.8835, 0.5844], ["O", 0.7945, 0.0355, 0.7815], ["O", 0.0505, 0.7493, 0.9406], ["O", 0.5746, 0.4061, 0.5217], ["O", 0.611, 0.0345, 0.6099], ["O", 0.2622, 0.7379, 0.9037], ["O", 0.3465, 0.1634, 0.5268], ["O", 0.4736, 0.9737, 0.54], ["O", 0.2737, 0.2198, 0.9134], ["Si", 0.0697, 0.099, 0.5306], ["Hf", 0.2917, 0.1151, 0.7746], ["Hf", 0.8723, 0.8816, 0.6395], ["O", 0.6462, 0.5842, 0.6743], ["O", 0.5938, 0.4029, 0.6389], ["Hf", 0.5038, 0.9516, 0.8332], ["O", 0.3849, 0.3585, 0.5816], ["O", 0.4773, 0.0611, 0.8901], ["O", 0.9186, 0.3124, 0.9025], ["Hf", 0.0702, 0.0551, 0.8278], ["O", 0.6251, 0.7814, 0.728], ["O", 0.7506, 0.1771, 0.6353], ["O", 0.2011, 0.5854, 0.6989]]}, "definitions": "The barrier for holes is the channel's valence edge less the insulator's, and that for electrons is the insulator's conduction edge less the channel's. By our own rule, the glass's valence edge passes over one filled level for every 20 anions, which in oxides usually puts it 0.2 to 0.7 eV under the highest, and with nitrogen can put it further. Its conduction edge passes over up to as many empty levels that are spread over fewer than ten atoms.", "run_times": ["r²SCAN and HSE06 on the channel's crystal in our DFT code (8 atoms): 52 s on 16 vCPUs (AMD EPYC).", "melt, quench and vibrations of the glass with PET-MAD, 6 runs (99 atoms): 1,576 to 2,757 s each on 4 vCPUs (AMD EPYC).", "r²SCAN relaxation of the glass in our DFT code, 6 runs (99 atoms): 158 to 299 s each on 16 vCPUs (AMD EPYC, Intel Xeon).", "levels of the glass in our DFT code, once with HSE06 and twice with dielectric-dependent PBE0, 6 runs (99 atoms): 419 to 753 s each on 16 vCPUs (AMD EPYC, Intel Xeon).", "melt and quench of the insulator on the channel with PET-MAD, 10 runs (250 atoms): 681 to 1,716 s each on 16 vCPUs (AMD EPYC, Intel Xeon).", "r²SCAN relaxation of the stack in our DFT code, 10 runs (250 atoms): 409 to 1,880 s each on 16 vCPUs (AMD EPYC, Intel Xeon)."]}